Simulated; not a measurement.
{"formula": "Nb5Ge3", "space_group": "P6_3/mcm", "property": "plasma frequency and Fermi velocity", "method": {"name": "r²SCAN", "program": "The DFT code and BoltzTraP2 26.3.1", "known_error": "In our tests on 28 metals, its plasma frequencies missed the measured ones by 13% in the median and were mostly too high, most of all in the magnets Fe and FeSn, at 1.7 and 2.6 times the measured."}, "notes": ["BoltzTraP2 interpolated the bands from 15840 irreducible k-points. The sums over the Fermi surface are at 300 K, without spin–orbit coupling. The plasma frequency is Drude's, unscreened. All electrons are taken to have one mean free path λ, which isn't calculated. Correlations that make electrons heavier are left out.", "The remaining notes are on the crystal's structure and ground state.", "A real form can lie above another if it is made at high pressure or temperature. DFT can also misrank two forms, as r²SCAN puts rutile above anatase, and hcp Co above bcc."], "caution": "The crystal's structure or ground state is in some doubt; see the notes after the results.", "structure": {"cell": {"a": 7.673, "c": 5.309}, "sites": [["Nb", "4d", "1/3", "2/3", 0], ["Nb", "6g", 0.2498, 0, 0.25], ["Ge", "6g", 0.6088, 0, 0.25]], "relaxed_in": "r²SCAN", "starting_structure": "a calculated one from the Materials Project"}, "values": {"plasma_frequency_eV": 2.16, "rms_fermi_velocity_1e5_m_per_s": 2.46, "resistivity_times_mean_free_path_1e-16_ohm_m2": 28.4, "lowest_plasma_frequency_eV": 1.89, "highest_plasma_frequency_eV": 2.61, "resistivity_times_mean_free_path_along_best_axis_1e-16_ohm_m2": 21.3, "resistivity_times_mean_free_path_along_worst_axis_1e-16_ohm_m2": 34.2}, "ground_state": {"method": "r²SCAN", "program": "dft", "energy_above_hull_meV_per_atom": 78, "magnetic_order": "none"}, "notes_on_the_results": {"notes": ["The plasma frequency is 1.89 eV in the ab plane and 2.61 along c, with a root mean square of 2.16. On their own k-mesh, these sums have 0.50 states per eV and atom at the Fermi level.", "The resistivity times λ is 34.2 × 10⁻¹⁶ Ω m² in the ab plane and 21.3 along c, with a harmonic mean of 28.4.", "The remaining notes are on the crystal's structure and ground state.", "The crystal lies 78 meV per atom above another structure of this formula, one from Alexandria in space group I4/mcm."]}, "run_times": {"this_property": ["r²SCAN single point with band energies, 36 runs (16 atoms, 200 k-points): from 10 s (bands at 35 k-points) to 1.7 min (bands at 1,131 k-points) on 16 vCPUs, summing to 30 min.", "BoltzTraP2, band interpolation and Boltzmann transport, 6 runs (16 atoms, 10 bands): from 4 s (35 irreducible k-points) to 2.1 min (2,850 irreducible k-points) on 4 vCPUs (AMD EPYC), summing to 2.8 min.", "BoltzTraP2, band interpolation and Boltzmann transport, 2 runs (16 atoms, 10 bands): 6.6 min (7,812 irreducible k-points) and 26 min (15,840 irreducible k-points) on 32 vCPUs (Intel Xeon).", "Together these used 26 vCPU-hours."]}}